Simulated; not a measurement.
{"formula": "PdSe", "space_group": "P4_2/mbc", "property": "point defect", "of": {"defect": "interstitial Li"}, "method": {"name": "DD-RSH-CAM supercell at one k-point, with the atoms held where r²SCAN left them after a search in PBEsol, and corrected for its size", "program": "VASP 6.6.1, with our DFT code for the band gap and the permittivities, and pydefect 0.10.1 for the correction"}, "notes": ["Charges from +1 to −1 were calculated, in a supercell of 96 atoms whose images lie 13.7 Å apart. There, at one mean-value k-point, away from Γ, VASP relaxed eight defect structures with PBEsol, and then, with r²SCAN, the best at each charge that the defect held. A relaxation stops, often at its first step in the second functional, once it is predicted to gain under 4 meV more in the first or 8 meV in the second, and that gain is counted. One that runs out of steps may have up to 50 meV left. The size correction (after Kumagai and Oba) uses a static permittivity of 20 to 21 by axis, from our DFT code's perturbation theory with r²SCAN. That functional gives this crystal a direct gap of only 0.50 eV, so the permittivity is a rough one, from a coarse k-mesh that avoids the points of high symmetry.", "This method can miss carriers that trap themselves on low-spin Co in its oxides, so it may miss one on Pd here, and a shallow level may in truth be deep.", "Only its likeliest places were calculated, so a lower one may have been missed. Only the nearest neighbours are listed, so longer bonds may be left out.", "A shallow level's depth isn't the hybrid's own, since the model takes its mass and permittivity from the study in r²SCAN."], "caution": "Some of these results are doubtful; see the notes after them.", "values": {"host_band_gap_eV": 0.84, "stable_charges": [1, 0], "transition_levels": [{"charges": "+1/0", "above_valence_band_eV": 0.83, "below_conduction_band_eV": 0.01, "kind": "shallow donor"}]}, "structure": {"cell": {"a": 11.688, "c": 7.057}, "sites": [["Pd", "8g", 0.1128, 0.6128, 0.25], ["Pd", "8h", 0.0448, 0.1303, 0], ["Pd", "8h", 0.2314, 0.3578, 0], ["Se", "8g", 0.4036, 0.9036, 0.25], ["Se", "16i", 0.1103, 0.823, 0.2245]], "relaxed_in": "r²SCAN", "starting_structure": "a measured one from the Crystallography Open Database"}, "ground_state": {"method": "r²SCAN", "program": "our DFT code", "energy_above_hull_meV_per_atom": 0, "magnetic_order": "none"}, "notes_on_the_results": {"notes": ["Those differ slightly, which adds to the error of any difference between the runs, and can by itself fail a check.", "VASP then ran DD-RSH-CAM on two of the defect's structures and on the perfect cell, with the atoms held. Those are the states that were stable in r²SCAN or might become so, and the hybrid hasn't tested any other charge. The valence-band top is the perfect cell's highest level, moved by r²SCAN's step from its k-point to the true top, and the gap of 0.8 eV is DD-RSH-CAM's by our DFT code. DD-RSH-CAM's share of exact exchange falls from 100% at short range to 4% at long range, which is the inverse of the crystal's electronic permittivity, and is half way between at 0.4 Å. Where a band edge is made of d levels whose shell isn't full, DD-RSH-CAM's gap can be far too wide: by 1 to 3 eV in the monoxides from MnO to NiO (Liu et al., 2020, J. Phys.: Condens. Matter 32, 015502). In our tests it is 0.7 eV too wide in TiO₂, whose shell is empty, and in LiCoO₂, whose cobalt has no moment, it is 6.5 eV where HSE06 gives 4.2.", "As the Fermi level rises through the gap, the defect's charge goes from +1 to 0. (+1/0) is shallow: no deeper state of its electron was found, and a hydrogen-like model with a calculated band mass of 0.36 free-electron masses binds it by roughly 0.011 eV. No negative state was found to be stable in the gap.", "Counting from the valence-band top, the study from r²SCAN's energies, in HSE06's gap of 0.9 eV, has (+1/0) shallow, about 0.011 eV from the conduction-band bottom by a hydrogen-like model.", "At a charge of +1, it has 4 Pd at 2.41 to 2.77 Å and 4 Se at 2.45 to 2.69 Å.", "In DD-RSH-CAM some of the charge is in a band at a charge of 0, so that state is left out.", "These further numbers aren't settled. A state at a charge of 0 isn't counted, since some of the charge is in a band. If it is counted, then by DD-RSH-CAM's own states, at +1 and 0, (+1/0) lies 0.00 eV below the conduction-band bottom. The energy of so spread an electron depends on the cell. At its one k-point, the perfect crystal's lowest empty level lies 0.16 eV above the conduction-band bottom, and the electron gains up to 0.07 eV by exchange with itself.", "Another form of this crystal is 1 meV per atom lower, so this one may be unstable to a distortion that this supercell can't hold.", "The remaining notes are on the crystal's structure and ground state.", "In r²SCAN, a gap as narrow as this crystal's is often half the real one, or less."], "on_the_method": {"known_error": "This sort of defect wasn't checked systematically, but donors' levels deeper than 0.1 eV were 0.4 eV from measured ones on average, and anion vacancies' 0.2 eV."}}, "run_times": {"this_property": ["Our DFT code, r²SCAN DFPT permittivity and Born charges with their ground state (48 atoms, 54 k-points, further k-points of its own for the field's response): 10 min on 16 vCPUs (AMD EPYC).", "Our DFT code, RPA@r²SCAN dielectric matrix at one q-point with its ground state (48 atoms, 2 k-points, 4,021 empty bands, 100 eV screening cutoff): 12 min on 16 vCPUs (AMD EPYC).", "Our DFT code, DD-RSH-CAM single point, 2 runs (48 atoms, 4 k-points): 5.1 min each on 32 vCPUs (AMD EPYC).", "Our DFT code, DD-RSH-CAM's screened stand-in single point with band energies (48 atoms, 4 k-points, bands at 6 k-points): 12 min on 32 vCPUs (AMD EPYC).", "Our DFT code, r²SCAN single point (48 atoms, 12 k-points): 3.4 min on 4 vCPUs (AMD EPYC 7R43).", "Our DFT code, HSE06 single point with band energies (48 atoms, 4 k-points, bands at 6 k-points): 9.0 min on 32 vCPUs (AMD EPYC).", "Our DFT code, HSE06 single point (48 atoms, 4 k-points): 3.1 min on 32 vCPUs (AMD EPYC).", "Our DFT code, r²SCAN single point with band energies (48 atoms, 36 k-points, bands at 4 k-points): 2.7 min on 4 vCPUs (Intel Xeon Platinum 8259CL).", "Our DFT code, r²SCAN DFPT permittivity and Born charges with their ground state (48 atoms, 8 k-points): 33 min on 16 vCPUs (AMD EPYC).", "Our DFT code, r²SCAN DFPT Γ-point phonons with their ground state (48 atoms, 8 k-points): 13 min on one H100 GPU.", "pydefect, finite-size charge corrections, 9 runs: 2 to 3 s each on 4 vCPUs (AMD EPYC), summing to 19 s.", "Its runs, timed or not, include those on the perfect crystal, and the semilocal search for the defect's structures."]}}